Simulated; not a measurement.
{"formula": "In15GaSn4", "space_group": "P4/mmm", "property": "electric field gradients and quadrupole couplings", "method": {"name": "r²SCAN", "program": "dft", "known_error": "In our tests on 74 crystals, 83 quadrupole couplings of various elements lay typically 10% from the measured ones, and within 25% four times in five, though small ones can be far off."}, "notes": ["The gradients are for atoms at rest. Vzz is the tensor's principal value of largest size. A coupling is the size of eQVzz/h, for the isotope's tabulated quadrupole moment Q (Stone, IAEA, INDC(NDS)-0833, 2021). A site's number counts its element's sites in the structure's order.", "Spin–orbit coupling is left out, which can move the gradients at and beside In and Sn. In our tests it moved some heavy elements' by next to nothing, and Bi's in Bi₂Se₃ by over half.", "The remaining notes are on the crystal's structure and ground state.", "r²SCAN puts grey tin, the reference for Sn, about 0.1 eV per atom too far below white tin, the metal (against the real difference in Mehl et al., arXiv:2010.07168). So a metal's formation energy can be about 0.1 eV too high for each Sn atom, as our fit to measured intermetallics also finds, with a wide scatter. That changes its energy above the hull only where elemental Sn is a competing phase."], "caution": "Some of these results are doubtful; see the notes after them.", "structure": {"cell": {"a": 4.845, "c": 22.238}, "sites": [["In", "1a", 0, 0, 0], ["In", "2e", 0, 0.5, 0.5], ["In", "2g", 0, 0, 0.1969], ["In", "2g", 0, 0, 0.3988], ["In", "4i", 0, 0.5, 0.0939], ["In", "4i", 0, 0.5, 0.297], ["Ga", "1c", 0.5, 0.5, 0], ["Sn", "2h", 0.5, 0.5, 0.1936], ["Sn", "2h", 0.5, 0.5, 0.3981]], "relaxed_in": "r²SCAN", "starting_structure": "a calculated one from the Alexandria database"}, "values": {"sites": {"In1": {"Vzz_1e21_V_per_m2": null}, "In2": {"Vzz_1e21_V_per_m2": -1.99, "asymmetry": 0.65, "isotope": "115In", "quadrupole_coupling_size_MHz": 37.1, "highest_NQR_line_MHz": 5.97}, "In3": {"Vzz_1e21_V_per_m2": -1.71, "asymmetry": 0.0, "isotope": "115In", "quadrupole_coupling_size_MHz": 32.0, "highest_NQR_line_MHz": 5.33}, "In4": {"Vzz_1e21_V_per_m2": null}, "In5": {"Vzz_1e21_V_per_m2": -1.8, "asymmetry": 0.31, "isotope": "115In", "quadrupole_coupling_size_MHz": 33.5, "highest_NQR_line_MHz": 5.55}, "In6": {"Vzz_1e21_V_per_m2": -1.98, "asymmetry": 0.42, "isotope": "115In", "quadrupole_coupling_size_MHz": 36.9, "highest_NQR_line_MHz": 6.06}, "Ga": {"Vzz_1e21_V_per_m2": -1.34, "asymmetry": 0.0, "Vzz_axis": "along c", "isotope": "69Ga", "quadrupole_coupling_size_MHz": 5.52, "highest_NQR_line_MHz": 2.76}, "Sn1": {"Vzz_1e21_V_per_m2": -1.68, "asymmetry": 0.0}, "Sn2": {"Vzz_1e21_V_per_m2": -2.03, "asymmetry": 0.0}}}, "ground_state": {"method": "r²SCAN", "program": "dft", "energy_above_hull_meV_per_atom": 59, "magnetic_order": "none"}, "notes_on_the_results": {"notes": ["In 10²¹ V/m², Vzz comes out as −1.84 (asymmetry 0.00) at In1 and −0.96 (asymmetry 0.00) at In4. That isn't given as a value, since it changes much with the k-points.", "At Ga, a coarser mesh of k-points changes the gradient by 5%.", "By Löwdin's projections, Ga's p orbital along the axis of Vzz holds 0.59 electrons, and the two across it 0.55 each on average. These counts move charge from anions to cations, so they compare only between sites with like neighbours, and to about 0.03 electron. In our tests an imbalance of under 0.2 electron followed the gradient poorly.", "At In2, In3, In5, In6, Sn1 and Sn2, a coarser mesh of k-points may change the gradient by up to a quarter, or by 0.04 × 10²¹ V/m² where it is small."]}, "run_times": {"this_property": ["r²SCAN single point with electric field gradients, 2 runs (20 atoms): 16 s (200 k-points) and 34 s (507 k-points) on 16 vCPUs.", "r²SCAN single point (20 atoms, 392 k-points): 51 s on 16 vCPUs (Intel Xeon).", "Together these used 27 vCPU-minutes."]}}